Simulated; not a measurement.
{"formula": "Ba2SrWO6", "space_group": "C2/m", "property": "point defect", "of": {"defect": "Li on Sr's site"}, "method": {"name": "r²SCAN supercell at one k-point, searched from several starting structures in PBEsol, corrected for its size, and set against HSE06's band edges", "program": "VASP 6.6.1, with our DFT code for the band edges and the permittivity, and pydefect 0.10.1 for the correction", "known_error": "Twenty-four acceptors' levels were 0.26 eV from measured ones on average, and mostly too deep; formation energies were 0.5 eV off for Schottky and Frenkel pairs, nearly all in halides, and a like calculation of neutral oxygen vacancies was 0.8 eV off."}, "notes": ["Charges from +3 to −1 were calculated, in a supercell of 60 atoms whose images lie 10.4 Å apart. There, at one mean-value k-point, away from Γ, VASP relaxed 19 defect structures with PBEsol, and then, with r²SCAN, the best at each charge that the defect held. A relaxation stops, often at its first step in the second functional, once it is predicted to gain under 4 meV more in the first or 8 meV in the second, and that gain is counted. One that runs out of steps may have up to 50 meV left. The size correction (after Kumagai and Oba) uses a static permittivity of 19 to 31 by axis.", "The band edges are HSE06's, by our DFT code, 4.3 eV apart. Aligned by the mean electrostatic potential, HSE06's valence-band top lies 0.72 eV below r²SCAN's, and its conduction-band bottom 0.35 eV above r²SCAN's, whose gap is 3.23 eV with the supercell's settings. These values leave out spin–orbit coupling, which narrows the ground state's gap by 0.02 eV. Unless it is said below, a deep level stays put while those edges move, so its depth changes by that edge's shift.", "Each charge's spin was chosen at a k-point that splits degenerate levels, and in PBEsol unless another came close there, so a higher one may be the true one. This Li has no valence electron left to give once the defect's charge is −1, so at +1 the further holes are on the host's atoms. Only the nearest neighbours are listed, so longer bonds may be left out.", "The remaining notes are on the crystal's structure and ground state.", "In a wide-gap oxide of Ti, V, Nb, Ta, Mo or W, the gap in r²SCAN is typically 0 to 15% below the measured edge of absorption, by our tests."], "caution": "Some of these results are doubtful; see the notes after them.", "values": {"stable_charges": null, "transition_levels": null, "formation_energy_with_fermi_level_at_valence_band_top_eV": null, "formation_energy_with_fermi_level_in_mid_gap_eV": null}, "structure": {"cell": {"a": 10.444, "b": 6.036, "c": 6.138, "beta": 125.03}, "sites": [["Ba", "4i", 0.2477, 0, 0.7409], ["Sr", "2a", 0, 0, 0], ["W", "2d", 0, 0.5, 0.5], ["O", "4i", 0.2815, 0, 0.2089], ["O", "8j", 0.0404, 0.2749, 0.3233]], "relaxed_in": "r²SCAN", "starting_structure": "a calculated one from the Materials Project"}, "ground_state": {"method": "r²SCAN", "program": "our DFT code", "energy_above_hull_meV_per_atom": 0, "magnetic_order": "none"}, "notes_on_the_results": {"notes": ["The defect's levels aren't settled, since at a charge of +3 and +2 the whole cell rearranged. Started from the same rearrangement, the perfect supercell gains nothing that matters in PBEsol, so the rearrangement is the defect's own, and reaches too far for this cell.", "The study goes on without counting those runs of the defect, so none of the numbers below is settled. As the Fermi level rises through the gap, the defect's charge goes from +2 to +1, then −1. (+2/+1) lies 0.71 eV above the valence-band top and 3.59 eV below the conduction-band bottom. (+1/−1) lies 1.17 eV above the valence-band top and 3.13 eV below the conduction-band bottom. It takes more than one electron at once (negative U), and there the charge 0 lies 0.16 eV higher. A missing state could only deepen the acceptor level.", "At a charge of −1, it has 5 O at 2.08 to 2.61 Å, where Sr had 6 O at 2.43 Å (of which 1 O is now 2.72 Å away), and lies 0.4 Å off the site. At a charge of +1, it has 3 O at 1.99 to 2.04 Å, where Sr had 6 O at 2.43 Å (of which 3 O are now 2.67 to 2.91 Å away), and lies 0.6 Å off the site, and one O atom has moved 0.9 Å off its site, and two O have formed a bond of 1.50 Å. At a charge of +2, with three unpaired electrons and 82% of the atoms' spin on five O, it has 6 O at 2.24 to 2.36 Å, where Sr had 6 O at 2.43 Å.", "Formation energy, not settled: 0.14 eV with the Fermi level in mid-gap (−0.76 eV at the valence-band top and −2.01 eV at the conduction-band bottom), under the conditions of growth that favour the defect most, with chemical potentials, counted from the elements at 0 K, of −2.42 eV for Li and −5.14 eV for Sr, in equilibrium with O₂ gas at 1000 K and 1 bar, solid Ba₃WO₆ (structure by analogy), solid Li₂O from the Materials Project and solid Li₂Ba₅W₃O₁₅ from the Materials Project. Where the energy is below zero, the defect would form until it had moved the Fermi level.", "At a charge of 0 the defect can capture an electron from the conduction-band bottom, which frees 3.30 eV. Its luminescence isn't settled, since its levels aren't, so these numbers are only for information. The atoms then move, by 5.5 amu^½ Å in mass-weighted distance, and give 1.71 eV to phonons, so the emission peaks at 1.58 eV. Of that relaxation, 0.40 eV is the correction for the cell's size, mostly for the ions' polarisation beyond it. The motion and its forces are only those within the cell. By the forces that set off that motion, the phonons' mean energy is 51 meV, and so the Huang–Rhys factor is 34. That makes the band 0.69 eV wide at half its height in the cold, and 0.80 eV at 300 K. The two states' parabolas cross 0.37 eV up, which is the classical barrier to capture without light. Any error in HSE06's gap passes into these energies. This capture is at the level (0/−1), 1.00 eV above the valence-band top and 3.30 eV below the conduction-band bottom. That isn't among the levels above, since the state at a charge of 0 misses being stable by 0.16 eV where it comes nearest. In that state, with one unpaired electron and 89% of the atoms' spin on two O, it has 4 O at 2.06 to 2.58 Å, where Sr had 6 O at 2.43 Å (of which 2 O are now 2.65 to 2.75 Å away), and lies 0.5 Å off the site.", "At a charge of +3 and +2 at least one starting structure didn't settle, or rearranged the whole cell, and is left out.", "These further numbers aren't settled. States at a charge of +3 and +2 aren't counted, since the whole cell rearranged. If they are counted, then by r²SCAN's own states, at +3, +2, +1, 0 and −1, (+2/−1) lies 1.18 eV above the valence-band top, and the uncounted state at a charge of +3 misses being stable by 1.10 eV. A carrier in a wide orbital is counted from its band edge there, and moves with it from r²SCAN to HSE06. The energy of so spread a hole depends on the cell. At its one k-point, the perfect crystal's highest filled level lies 0.13 eV below the valence-band top."]}, "run_times": {"this_property": ["Our DFT code, r²SCAN single point (10 atoms, 4×4×4 k-mesh): 9 s on 4 vCPUs (AMD EPYC).", "Our DFT code, HSE06 single point with band energies (10 atoms, 3×3×3 k-mesh, bands at 5 k-points): 32 s on 16 vCPUs (AMD EPYC).", "Our DFT code, r²SCAN single point with band energies (10 atoms, 5×5×5 k-mesh, bands at 4 k-points): 13 s on 4 vCPUs (AMD EPYC).", "Our DFT code, r²SCAN DFPT Γ-point phonons, permittivity and Born charges with their ground state (10 atoms, 4×4×4 k-mesh, further k-points of its own for the field's response): 24 s on 16 vCPUs (AMD EPYC).", "pydefect, finite-size charge corrections, 24 runs: 2 to 3 s each on 4 vCPUs (Intel Xeon), summing to 51 s.", "Its runs, timed or not, include those on the perfect crystal, and any on an element, but not those behind its hull of competing phases."]}}